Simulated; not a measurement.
{"formula": "Li3N", "space_group": "P6/mmm", "property": "the elastic constants, and the bulk, shear and Young's moduli", "method": {"name": "small strains, starting from the crystal as relaxed in BLYP", "program": "our DFT code", "run_in": "BLYP", "as_run": ["Our DFT code strained the relaxed crystal, in BLYP."], "in_general": "The cell is strained slightly along each independent direction, its atoms are relaxed, and the elastic constants are read from the stresses, in the ground state's own method and magnetic order. The moduli are Hill's means for a dense polycrystal at 0 K. They say how a perfect crystal gives at first, and nothing of when it yields or breaks. Our DFT code, VASP or ABINIT gives the forces and stresses, and our own scripts fit the constants to them. Outside our DFT code they also relax the atoms, and they correct VASP's stress for its cutoff."}, "notes": ["Our DFT code strained the relaxed crystal, in BLYP."], "values": {"bulk_modulus_in_GPa": 53, "shear_modulus_in_GPa": 34, "Young's_modulus_in_GPa": 84}, "structure": {"cell": {"a": 3.642, "c": 3.871}, "sites": [["Li", "1a", 0, 0, 0], ["Li", "2d", "1/3", "2/3", 0.5], ["N", "1b", 0, 0, 0.5]], "relaxed_in": "BLYP", "starting_structure": "a measured one from the Crystallography Open Database"}, "notes_on_the_results": {"notes": ["Elastic constants in GPa (atoms relaxed under strains of about 1%, x along a and y in the plane of a and b): C₁₁ = 119, C₁₂ = 33.3, C₁₃ = 6.6, C₃₃ = 144, C₄₄ = 18.8.", "A polycrystal, by Hill's mean: bulk modulus 52.8 GPa, shear modulus 34.2 GPa, Young's modulus 84.3 GPa, Poisson's ratio 0.23."]}, "run_times": {"this_calculation": ["Our DFT code, BLYP relaxation in a fixed cell for the elastic constants, 4 runs (4 atoms, 8×8×8 k-mesh): from 1 s (1 step) to 8 s (5 steps) on 4 vCPUs (Intel Xeon), summing to 17 s."]}}